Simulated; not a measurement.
{"formula": "Hf5Ir3", "space_group": "P6_122", "property": "electric field gradients and quadrupole couplings", "method": {"name": "r²SCAN", "program": "dft", "known_error": "These runs use's own PAW data, which differ from the ground state's."}, "notes": ["The gradients are for atoms at rest. Vzz is the tensor's principal value of largest size. A coupling is the size of eQVzz/h, for the isotope's tabulated quadrupole moment Q (Stone, IAEA, INDC(NDS)-0833, 2021). A site's number counts its element's sites in the structure's order.", "Spin–orbit coupling is left out, which can move the gradients at and beside Hf and Ir. In our tests it moved some heavy elements' by next to nothing, and Bi's in Bi₂Se₃ by over half."], "caution": "Some of these results are doubtful; see the notes after them.", "values": {"sites": {"Hf1": {"Vzz_1e21_V_per_m2": 11.9, "asymmetry": 0.9, "isotope": "177Hf", "quadrupole_coupling_size_MHz": 971, "highest_NQR_line_MHz": 190}, "Hf2": {"Vzz_1e21_V_per_m2": 7.17, "asymmetry": 0.68, "isotope": "177Hf", "quadrupole_coupling_size_MHz": 584, "highest_NQR_line_MHz": 119}, "Hf3": {"Vzz_1e21_V_per_m2": 12.6, "asymmetry": 0.9, "isotope": "177Hf", "quadrupole_coupling_size_MHz": 1026, "highest_NQR_line_MHz": 201}, "Hf4": {"Vzz_1e21_V_per_m2": -20.4, "asymmetry": 0.73, "isotope": "177Hf", "quadrupole_coupling_size_MHz": 1665, "highest_NQR_line_MHz": 337}, "Ir1": {"Vzz_1e21_V_per_m2": -9.69, "asymmetry": 0.86, "Vzz_axis": "at 76° to its shortest bond (to Hf)", "isotope": "191Ir", "quadrupole_coupling_size_MHz": 191, "highest_NQR_line_MHz": 107}, "Ir2": {"Vzz_1e21_V_per_m2": -25.2, "asymmetry": 0.73, "Vzz_axis": "towards a neighbouring Hf", "isotope": "191Ir", "quadrupole_coupling_size_MHz": 496, "highest_NQR_line_MHz": 269}}}, "structure": {"cell": {"a": 7.881, "c": 16.922}, "sites": [["Hf", "6a", 0.2497, 0, 0], ["Hf", "6b", 0.3793, 0.7586, 0.25], ["Hf", "6b", 0.6564, 0.3128, 0.25], ["Hf", "12c", 0.0105, 0.2374, 0.9922], ["Ir", "6a", 0.6209, 0, 0], ["Ir", "12c", 0.0273, 0.4193, 0.1906]], "relaxed_in": "r²SCAN", "starting_structure": "a calculated one from the Materials Cloud three-dimensional crystals database, as copied in the data set Massive Atomic Diversity"}, "ground_state": {"method": "r²SCAN", "program": "dft", "energy_above_hull_meV_per_atom": 4, "magnetic_order": "none"}, "notes_on_the_results": {"notes": ["By Löwdin's projections in the DFT code, Ir1's d orbitals hold 7.95 electrons, and dxy + dx²−y² − (dxz + dyz)/2 − dz² is +0.03, with z along the axis of Vzz; Ir2's d orbitals hold 7.97 electrons, and dxy + dx²−y² − (dxz + dyz)/2 − dz² is +0.01, with z along the axis of Vzz. These counts move charge from anions to cations, so they compare only between sites with like neighbours, and to about 0.03 electron. A positive imbalance makes Vzz more positive, but uneven p orbitals, which aren't counted, often outweigh it.", "The gradient at Ir1 and Ir2 is less sure than the known error says.", "At Hf1, Hf2, Hf3 and Hf4, a coarser mesh of k-points may change the gradient by up to a quarter, or by 0.04 × 10²¹ V/m² where it is small.", "Where the asymmetry is near 1, Vzz's sign and axis say little."]}, "run_times": {"this_property": ["r²SCAN single point with electric field gradients (48 atoms, 147 k-points): 3.4 min on 16 vCPUs (Intel Xeon).", "r²SCAN single point with electric field gradients on a coarser k-mesh as a check (48 atoms, 81 k-points): 91 s on 16 vCPUs (Intel Xeon).", "r²SCAN single point (48 atoms, 147 k-points): 8.2 min on 16 vCPUs (Intel Xeon).", "Together these used 3.5 vCPU-hours."]}}